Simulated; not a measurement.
{"material": "P6₃/mmc Zn(0001) on I4/m Hf₅Te₄(110)", "family": "joints between two conductors", "design": {"substrate": "Hf5Te4", "film": "Zn", "fit": 1}, "method": "One abrupt interface between two stoichiometric slabs in vacuum, at 0 K, with the film strained to the substrate. Indices are on the axes of each space group's standard setting. Each crystal was relaxed beforehand in r²SCAN+rVV10 in VASP. The learned potential PET-MAD ranked its faces and endings, and with D3 chose the arrangement, and but for magnetic metals and some other magnets set the film's thinning and inner displacements and each slab's far face, which DFT holds as they are. r²SCAN+rVV10 in our DFT code (PAW, 480 eV, dipole correction) relaxed up to 6 Å on each side of the interface, and the same atoms of each slab alone, for up to three pairs of endings. The values are those of the pair with the highest work of separation less the cost of its two cuts, which is the potential's less what the bare slabs gain in DFT.", "check_against_measurements": {"summary": "The works were compared with published values for 30 pairs. The 6 pairs of solid elements, whose values rest on estimated surface energies, were 0.27 J/m² off (root mean square), but the 24 of a metal on a carbide, nitride or boride, mostly measured as liquid drops and then raised by 28% (the median by which the solid metals' calculated surface energies exceed their liquids' measured surface tensions), were 1.3 J/m² too high on average, and their differences hardly beat predicting none (1.15 against 1.26 J/m²). The work functions of 41 faces, nearly all of elements, were 0.31 eV off, and 0.11 eV too low on average. Works between other compounds, and the distance, are unchecked. About a fifth of the library was added after this comparison: most of its magnets, ordered alloys and semimetals, every crystal of over 24 atoms, and those with Pr, Nd or a noble gas.", "properties": {"work of separation": {"bar": "missed, with an error in a change of 1.18 J/m², against a bar of 0.45 and 1.44 for predicting no change", "least_change_taken_as_resolved": "1.45 J/m²"}, "contact potential": {"bar": "missed, with an error in a change of 0.41 eV, against a bar of 0.30 and 0.82 for predicting no change", "least_change_taken_as_resolved": "0.45 eV"}}}, "warnings": ["Nothing tests how far the two crystals would react in time, or whether this interface could be grown. Other faces, endings or oxygen contents can give very different values."], "substrate": {"formula": "Hf5Te4", "space_group": "I4/m", "lattice_lengths_A": [10.664, 10.664, 3.773], "face": "(110)", "cells_in_the_ending": 1, "outer_planes_before_relaxing": "HfTe, Te at 0.8 Å, Hf at 2.1 Å, Hf at 2.5 Å", "on_the_relaxed_bare_face": "each element's outermost atom lies at a depth of 0.0 Å for Te and 0.4 Å for Hf", "bare_work_function_eV": 3.52}, "film": {"formula": "Zn", "space_group": "P6_3/mmc", "lattice_lengths_A": [2.628, 2.628, 4.727], "face": "(0001)", "cells_in_the_ending": 1, "outer_planes_before_relaxing": "Zn, Zn at 2.4 Å", "note": "The lattice lengths are the unstrained crystal's, and the bare levels the strained film's.", "bare_work_function_eV": 4.28}, "fit": "14 cells of Zn(0001) on 3 of Hf₅Te₄(110), with [10-10] along [1-13], in 85.4 Å² and 124 atoms; the film is strained by +4.0% and −1.9% in the plane and −2.5% along its normal", "values": {"work_of_separation_J_per_m2": 0.96, "shortest_distance_across_A": 2.85, "contact_potential_eV": 0.76}, "standard_errors": {}, "definitions": {"work_of_separation_J_per_m2": "The energy to part the interface into two relaxed slabs, with the film still strained.", "shortest_distance_across_A": "The shortest distance between an atom of the substrate and one of the film.", "contact_potential_eV": "The film's work function less the substrate's, on the bare faces that join."}, "search": ["the learned potential PET-MAD, with D3's dispersion, relaxed 32 placings, and has a work of separation of 1.20 J/m² for this one", "Hf₅Te₄ ends, before relaxing and in one cell of its face, in HfTe, Te at 0.8 Å, Hf at 2.1 Å, Hf at 2.5 Å", "Zn ends, before relaxing and in one cell of its face, in Zn, Zn at 2.4 Å"], "other_endings": [], "bonding": "shortest distance across 2.85 Å (Zn–Hf, the film's atom first); contacts within 1.17 times their covalent radii and 0.7 Å of both atoms' shortest: Zn–Hf 11.7 per nm² at 2.85–3.32 Å, Zn–Te 3.5 per nm² at 2.87–3.02 Å", "structure": {"cell_A": [[5.66, 7.541, 0.0], [-5.66, 7.541, 0.0], [0.0, 0.0, 38.4]], "symbols": "Te Hf Te Hf Hf Hf Te Hf Te Te Hf Te Hf Hf Hf Te Hf Te Te Hf Te Hf Hf Hf Te Hf Te Te Hf Te Hf Hf Hf Te Hf Te Te Hf Te Hf Hf Hf Te Hf Te Te Hf Te Hf Hf Hf Te Hf Te Zn Zn Zn Zn Zn Zn Zn Zn Zn Zn Zn Zn Zn Zn Zn Zn Zn Zn Zn Zn Zn Zn Zn Zn Zn Zn Zn Zn Zn Zn Zn Zn Zn Zn Zn Zn Zn Zn Zn Zn Zn Zn Zn Zn Zn Zn Zn Zn Zn Zn Zn Zn Zn Zn Zn Zn Zn Zn Zn Zn Zn Zn Zn Zn Zn Zn Zn Zn Zn Zn", "substrate_atoms": 54, "positions_from_the_learned_potential_A": [[-0.0, 13.38, 7.01], [-0.0, 7.97, 7.42], [1.89, 10.1, 7.73], [-3.77, 5.09, 9.11], [-1.89, 7.53, 9.62], [0.0, 9.97, 9.98], [0.0, 12.54, 11.33], [-3.77, 7.1, 12.0], [1.89, 9.3, 12.1], [-3.77, 5.78, 14.57], [1.89, 7.98, 14.68], [0.0, 10.08, 15.29], [-0.0, 12.65, 16.67], [0.0, 7.54, 17.11], [1.89, 9.99, 17.47], [1.88, 12.55, 18.86], [0.01, 14.62, 19.74], [0.02, 9.31, 19.53], [1.89, 5.84, 7.01], [-3.78, 7.97, 7.42], [-1.89, 10.1, 7.73], [3.77, 5.09, 9.11], [-0.0, 15.07, 9.62], [-3.77, 9.97, 9.98], [1.89, 5.0, 11.33], [3.77, 7.1, 12.0], [-1.89, 9.3, 12.1], [3.77, 5.78, 14.57], [-1.89, 7.98, 14.68], [1.89, 2.55, 15.29], [1.89, 5.13, 16.68], [-3.78, 7.54, 17.11], [-1.88, 9.99, 17.47], [-1.87, 12.55, 18.89], [1.93, 7.11, 19.65], [-3.79, 9.34, 19.51], [-1.89, 5.84, 7.01], [3.77, 7.97, 7.42], [-0.0, 2.56, 7.73], [-0.0, 5.09, 9.11], [1.88, 7.53, 9.62], [3.77, 9.97, 9.98], [-1.89, 5.0, 11.33], [0.0, 7.1, 12.0], [-0.0, 1.76, 12.1], [0.0, 5.78, 14.57], [0.0, 0.44, 14.68], [-1.89, 2.55, 15.29], [-1.88, 5.13, 16.67], [3.79, 7.53, 17.11], [0.01, 2.49, 17.47], [-0.0, 5.05, 18.9], [-1.93, 7.13, 19.62], [3.8, 9.34, 19.49], [3.11, 4.31, 31.39], [4.06, 5.59, 29.05], [3.1, 4.32, 26.79], [4.05, 5.6, 24.4], [3.07, 4.3, 22.14], [3.51, 7.01, 31.39], [4.46, 8.29, 29.05], [3.51, 7.01, 26.79], [4.43, 8.27, 24.52], [3.6, 7.01, 22.01], [0.28, 0.54, 31.39], [1.23, 1.82, 29.05], [0.27, 0.55, 26.79], [1.25, 1.84, 24.52], [0.28, 0.61, 22.41], [0.68, 3.24, 31.39], [1.63, 4.52, 29.05], [0.68, 3.24, 26.79], [1.66, 4.54, 24.57], [0.67, 3.35, 22.36], [1.09, 5.93, 31.39], [2.04, 7.21, 29.05], [1.08, 5.93, 26.79], [2.04, 7.19, 24.59], [1.12, 5.95, 22.2], [1.49, 8.62, 31.39], [2.44, 9.9, 29.05], [1.49, 8.63, 26.79], [2.45, 9.92, 24.59], [1.6, 8.65, 22.32], [3.92, 9.7, 31.39], [-0.79, 3.44, 29.05], [3.91, 9.7, 26.79], [-0.79, 3.47, 24.63], [-1.68, 2.34, 22.34], [-1.34, 4.85, 31.39], [-0.39, 6.13, 29.05], [-1.34, 4.86, 26.79], [-0.39, 6.1, 24.47], [-1.4, 4.91, 21.95], [-0.93, 7.54, 31.39], [0.02, 8.83, 29.05], [-0.94, 7.55, 26.79], [0.01, 8.81, 24.46], [-0.93, 7.52, 22.27], [-0.53, 10.24, 31.39], [0.42, 11.52, 29.05], [-0.53, 10.24, 26.79], [0.41, 11.55, 24.6], [-0.53, 10.31, 22.33], [-0.12, 12.93, 31.39], [-4.83, 6.67, 29.05], [-0.13, 12.94, 26.79], [-4.84, 6.65, 24.55], [-0.14, 12.88, 22.17], [1.9, 11.32, 31.39], [-2.81, 5.06, 29.05], [1.89, 11.32, 26.79], [-2.8, 5.08, 24.45], [1.87, 11.3, 22.34], [-3.36, 6.47, 31.39], [-2.41, 7.75, 29.05], [-3.36, 6.47, 26.79], [-2.42, 7.71, 24.56], [-3.49, 6.43, 21.92], [-2.95, 9.16, 31.39], [-2.0, 10.44, 29.05], [-2.96, 9.17, 26.79], [-2.0, 10.44, 24.62], [-2.89, 9.2, 22.25]], "relaxed_positions_A": [[-0.0, 13.38, 7.01], [-0.0, 7.97, 7.42], [1.89, 10.1, 7.73], [-3.77, 5.09, 9.11], [-1.89, 7.53, 9.62], [0.0, 9.97, 9.98], [0.0, 12.54, 11.33], [-3.77, 7.1, 12.0], [1.89, 9.3, 12.1], [-3.77, 5.78, 14.57], [1.89, 7.98, 14.68], [-0.0, 10.09, 15.28], [-0.01, 12.64, 16.68], [0.01, 7.54, 17.11], [1.88, 10.03, 17.47], [1.87, 12.57, 18.88], [-0.01, 14.61, 19.78], [0.01, 9.28, 19.55], [1.89, 5.84, 7.01], [-3.78, 7.97, 7.42], [-1.89, 10.1, 7.73], [3.77, 5.09, 9.11], [-0.0, 15.07, 9.62], [-3.77, 9.97, 9.98], [1.89, 5.0, 11.33], [3.77, 7.1, 12.0], [-1.89, 9.3, 12.1], [3.77, 5.78, 14.57], [-1.89, 7.98, 14.68], [1.89, 2.55, 15.29], [1.88, 5.11, 16.69], [-3.8, 7.54, 17.1], [-1.88, 10.02, 17.47], [-1.86, 12.56, 18.89], [1.96, 7.1, 19.65], [-3.8, 9.32, 19.51], [-1.89, 5.84, 7.01], [3.77, 7.97, 7.42], [-0.0, 2.56, 7.73], [0.0, 5.09, 9.11], [1.88, 7.53, 9.62], [3.77, 9.97, 9.98], [-1.89, 5.0, 11.33], [0.0, 7.1, 12.0], [0.0, 1.76, 12.1], [0.0, 5.78, 14.57], [0.0, 0.44, 14.68], [-1.89, 2.55, 15.29], [-1.88, 5.12, 16.69], [3.79, 7.54, 17.1], [0.0, 2.52, 17.46], [0.0, 5.07, 18.92], [-1.95, 7.11, 19.64], [3.79, 9.34, 19.49], [3.12, 4.35, 31.46], [4.07, 5.63, 29.11], [3.12, 4.36, 26.86], [4.05, 5.64, 24.51], [3.09, 4.31, 22.27], [3.53, 7.04, 31.46], [4.48, 8.33, 29.11], [3.52, 7.05, 26.86], [4.43, 8.31, 24.58], [3.59, 6.99, 22.03], [0.29, 0.58, 31.46], [1.24, 1.86, 29.11], [0.29, 0.58, 26.86], [1.24, 1.87, 24.57], [0.3, 0.63, 22.43], [0.7, 3.27, 31.46], [1.65, 4.55, 29.11], [0.69, 3.28, 26.86], [1.64, 4.57, 24.61], [0.68, 3.34, 22.37], [1.1, 5.97, 31.46], [2.05, 7.25, 29.11], [1.09, 5.97, 26.86], [2.03, 7.22, 24.61], [1.1, 5.95, 22.2], [1.51, 8.66, 31.46], [2.46, 9.94, 29.11], [1.5, 8.66, 26.86], [2.44, 9.94, 24.63], [1.58, 8.65, 22.32], [3.93, 9.74, 31.46], [-0.78, 3.48, 29.11], [3.92, 9.74, 26.86], [-0.81, 3.49, 24.65], [-1.69, 2.28, 22.31], [-1.32, 4.89, 31.46], [-0.38, 6.17, 29.11], [-1.33, 4.89, 26.86], [-0.4, 6.15, 24.56], [-1.38, 4.91, 22.06], [-0.92, 7.58, 31.46], [0.03, 8.86, 29.11], [-0.93, 7.59, 26.86], [0.01, 8.85, 24.53], [-0.93, 7.55, 22.3], [-0.52, 10.28, 31.46], [0.43, 11.56, 29.11], [-0.52, 10.28, 26.86], [0.41, 11.56, 24.65], [-0.52, 10.29, 22.34], [-0.11, 12.97, 31.46], [-4.82, 6.71, 29.11], [-0.12, 12.97, 26.86], [-4.85, 6.68, 24.61], [-0.14, 12.87, 22.23], [1.91, 11.35, 31.46], [-2.8, 5.09, 29.11], [1.9, 11.36, 26.86], [-2.82, 5.11, 24.51], [1.88, 11.31, 22.36], [-3.35, 6.51, 31.46], [-2.4, 7.79, 29.11], [-3.35, 6.51, 26.86], [-2.43, 7.75, 24.6], [-3.49, 6.41, 21.93], [-2.94, 9.2, 31.46], [-1.99, 10.48, 29.11], [-2.95, 9.2, 26.86], [-2.01, 10.48, 24.66], [-2.89, 9.21, 22.29]], "largest_force_eV_per_A": 0.023}, "run_times": ["structure search with the learned potential PET-MAD and D3 (124 atoms): 187 s on 16 vCPUs (AMD EPYC).", "r²SCAN+rVV10 relaxation of a slab in our DFT code, 3 runs (54 to 124 atoms): 55 to 710 s each on 16 vCPUs (Intel Xeon).", "r²SCAN+rVV10 single point of a slab in our DFT code, 3 runs (54 to 124 atoms): 79 to 384 s each on 16 vCPUs (Intel Xeon)."]}